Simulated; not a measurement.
{"material": "amorphous Lu₀.₆Ta₀.₄O₁.₉ on monolayer WSe₂", "family": "amorphous insulators on monolayer channels", "design": {"channel": "WSe2", "host": "Lu", "guest": "Ta", "share": 0.4, "nitrogen": 0}, "what": "one cell of amorphous Lu₀.₆Ta₀.₄O₁.₉", "formula": "Lu20Ta14O65", "method": "Quenched from the melt with the learned potential PET-MAD, which also gave the vibrations, and relaxed with its cell in r²SCAN (our DFT code). The gap with vibrations is from one snapshot, so its difference from the gap at rest is noisy. A gap is at Γ. It passes over one filled level for every 20 anions, and up to as many empty ones that are spread over fewer than ten atoms. The optical permittivity is from r²SCAN in VASP.", "check_against_measurements": {"summary": "This method failed its check, against 20 barriers for holes by photoemission on MoS₂ and WS₂ of one or more layers. A change of insulator was 1.31 eV off (root mean square), where 0.5 was allowed and predicting no change gives 1.28. The values were 1.0 eV off, and the worst, one each of TiO₂ and ZnO, 2.5 eV. Three changes of channel on silica were 0.95 eV off, against 0.57. Six conduction edges by internal photoemission were from 0.4 eV too low to 1.4 eV too high. These figures are from before hydrogen was tethered to the anions in the melt. The channel's gap, which the barrier for electrons subtracts, is unchecked, as are the density, the permittivity and the bonds.", "properties": {}}, "caveats": ["By our own rule, a cell is partly crystallised if its cations' strongest Bragg peak is over half a perfect crystal's. Glassy ones have 0.15 to 0.4 of it, and some lie between.", "The hybrid's gaps of these glasses can miss those of real films by about 2 eV either way. Silica's is 9.9 eV against a measured 8.9 (Afanas'ev and Stesmans, 2000)."], "quench_ps": 13.8, "partly_crystallised": false, "density_g_cm3": 8.75, "optical_permittivity_zz": 3.863, "gap_ev": {"r2scan": 4.276, "hse06": 5.464, "dielectric_dependent_pbe0": 6.317, "dielectric_dependent_pbe0_with_vibrations": 6.266}, "cations": {"Lu": {"anions_around": 6.5, "median_bond_angstrom": 2.244}, "Ta": {"anions_around": 5.786, "median_bond_angstrom": 1.947}}, "largest_force_left_ev_angstrom": 0.053, "structure_from_learned_potential": {"lattice_angstrom": [[11.015, 0.0, 0.0], [0.0, 11.015, 0.0], [0.0, 0.0, 11.015]], "sites_fractional": [["Lu", 0.4323, 0.0826, 0.2362], ["Lu", 0.4745, 0.9108, 0.4973], ["Lu", 0.6678, 0.3001, 0.3465], ["Ta", 0.9516, 0.1873, 0.172], ["Ta", 0.2262, 0.195, 0.9575], ["O", 0.6769, 0.9367, 0.5416], ["O", 0.3381, 0.5406, 0.6295], ["Lu", 0.117, 0.4769, 0.0847], ["O", 0.1542, 0.5015, 0.474], ["O", 0.8779, 0.565, 0.1845], ["O", 0.9077, 0.9143, 0.6852], ["O", 0.9979, 0.5865, 0.9636], ["O", 0.7437, 0.0417, 0.87], ["Lu", 0.6571, 0.1902, 0.9856], ["O", 0.1479, 0.8066, 0.7177], ["O", 0.9437, 0.7891, 0.2322], ["O", 0.6718, 0.7151, 0.2135], ["O", 0.8289, 0.1347, 0.5683], ["Ta", 0.2771, 0.9232, 0.7428], ["O", 0.6904, 0.3681, 0.1596], ["O", 0.7157, 0.5875, 0.0043], ["O", 0.703, 0.342, 0.5375], ["Lu", 0.9291, 0.0241, 0.9383], ["O", 0.2418, 0.2962, 0.3933], ["Ta", 0.9877, 0.052, 0.6244], ["O", 0.8361, 0.4087, 0.862], ["Ta", 0.943, 0.5302, 0.7991], ["Lu", 0.5067, 0.6623, 0.3324], ["O", 0.3308, 0.7263, 0.4212], ["O", 0.6022, 0.0548, 0.1228], ["O", 0.3924, 0.0367, 0.6481], ["O", 0.0975, 0.7631, 0.4227], ["O", 0.0231, 0.3421, 0.1982], ["O", 0.4891, 0.2684, 0.2615], ["O", 0.3393, 0.2782, 0.8394], ["Ta", 0.2253, 0.7455, 0.2861], ["Ta", 0.7568, 0.0431, 0.4371], ["O", 0.6729, 0.5152, 0.3593], ["O", 0.6123, 0.8115, 0.7706], ["O", 0.5173, 0.546, 0.1486], ["Lu", 0.1312, 0.7276, 0.8895], ["O", 0.1578, 0.0045, 0.6237], ["O", 0.5657, 0.7279, 0.5048], ["O", 0.1491, 0.3558, 0.9316], ["Lu", 0.9662, 0.6321, 0.3523], ["Lu", 0.6406, 0.4712, 0.8607], ["Ta", 0.7693, 0.503, 0.5209], ["O", 0.3346, 0.1653, 0.0837], ["Lu", 0.0472, 0.3236, 0.4011], ["O", 0.2462, 0.5918, 0.9688], ["O", 0.5255, 0.3445, 0.9901], ["Lu", 0.8145, 0.2749, 0.7055], ["O", 0.4242, 0.4872, 0.3792], ["O", 0.861, 0.6708, 0.7805], ["O", 0.3503, 0.0297, 0.399], ["O", 0.9606, 0.1406, 0.7698], ["O", 0.0746, 0.1469, 0.0299], ["Ta", 0.7123, 0.5376, 0.1689], ["Ta", 0.6192, 0.923, 0.8989], ["O", 0.5315, 0.8417, 0.0287], ["O", 0.0636, 0.1993, 0.543], ["O", 0.9365, 0.0043, 0.1475], ["O", 0.175, 0.9026, 0.2342], ["O", 0.3121, 0.8228, 0.8842], ["O", 0.1316, 0.6138, 0.2308], ["Lu", 0.496, 0.6588, 0.6707], ["Ta", 0.3133, 0.4244, 0.4844], ["Lu", 0.4132, 0.6879, 0.0015], ["O", 0.8391, 0.6676, 0.5026], ["O", 0.6093, 0.1181, 0.4007], ["O", 0.514, 0.8889, 0.2898], ["O", 0.36, 0.7202, 0.1861], ["O", 0.6408, 0.2777, 0.7932], ["O", 0.063, 0.1188, 0.2958], ["O", 0.3678, 0.8078, 0.6391], ["O", 0.8318, 0.1932, 0.3089], ["O", 0.2304, 0.0568, 0.8525], ["O", 0.1123, 0.5635, 0.7487], ["Lu", 0.2811, 0.4659, 0.8218], ["Lu", 0.2587, 0.1407, 0.5193], ["Lu", 0.7712, 0.787, 0.6392], ["Ta", 0.6465, 0.8895, 0.1783], ["O", 0.898, 0.4511, 0.4106], ["O", 0.7618, 0.9409, 0.2935], ["O", 0.2954, 0.4109, 0.1304], ["O", 0.8984, 0.4487, 0.6437], ["O", 0.0038, 0.8461, 0.9622], ["O", 0.467, 0.5659, 0.8493], ["Lu", 0.8816, 0.7278, 0.0514], ["Lu", 0.1968, 0.6815, 0.5765], ["O", 0.6669, 0.5536, 0.6682], ["Lu", 0.4713, 0.1943, 0.7366], ["O", 0.5143, 0.0552, 0.8756], ["Ta", 0.4556, 0.3843, 0.1401], ["Ta", 0.0119, 0.9404, 0.2872], ["O", 0.7526, 0.8733, 0.0244], ["O", 0.9402, 0.974, 0.4459], ["O", 0.8408, 0.1901, 0.0384], ["O", 0.374, 0.2935, 0.5881]]}, "structure_after_r2scan": {"lattice_angstrom": [[11.178, -0.041, 0.061], [-0.041, 11.018, 0.042], [0.061, 0.042, 10.899]], "sites_fractional": [["Lu", 0.4203, 0.07, 0.2202], ["Lu", 0.4898, 0.9225, 0.4971], ["Lu", 0.658, 0.2965, 0.352], ["Ta", 0.9427, 0.1938, 0.1707], ["Ta", 0.2162, 0.1908, 0.9506], ["O", 0.6898, 0.9303, 0.5452], ["O", 0.3483, 0.535, 0.6253], ["Lu", 0.1206, 0.4745, 0.0836], ["O", 0.1639, 0.4887, 0.4796], ["O", 0.8711, 0.5696, 0.1863], ["O", 0.9136, 0.9185, 0.6965], ["O", 0.0012, 0.5854, 0.9675], ["O", 0.7415, 0.0501, 0.8701], ["Lu", 0.6515, 0.1978, 0.9931], ["O", 0.1511, 0.8015, 0.7142], ["O", 0.9439, 0.7955, 0.2293], ["O", 0.6718, 0.7174, 0.2157], ["O", 0.8356, 0.1351, 0.5724], ["Ta", 0.2766, 0.9206, 0.7366], ["O", 0.6817, 0.3705, 0.1652], ["O", 0.7163, 0.5897, 0.0034], ["O", 0.706, 0.3409, 0.5422], ["Lu", 0.9252, 0.0233, 0.9368], ["O", 0.248, 0.2932, 0.3882], ["Ta", 0.9924, 0.0556, 0.6257], ["O", 0.836, 0.4088, 0.868], ["Ta", 0.9474, 0.5255, 0.8034], ["Lu", 0.499, 0.6663, 0.3269], ["O", 0.3232, 0.6978, 0.4169], ["O", 0.5989, 0.0522, 0.1192], ["O", 0.3929, 0.0397, 0.6476], ["O", 0.0982, 0.7495, 0.4303], ["O", 0.0194, 0.3457, 0.1986], ["O", 0.4889, 0.2505, 0.2524], ["O", 0.3375, 0.2758, 0.837], ["Ta", 0.2183, 0.7404, 0.2885], ["Ta", 0.7615, 0.0456, 0.4412], ["O", 0.6764, 0.5137, 0.3645], ["O", 0.6166, 0.816, 0.7695], ["O", 0.5174, 0.5543, 0.1462], ["Lu", 0.132, 0.7278, 0.8897], ["O", 0.1587, 0.0015, 0.6182], ["O", 0.5578, 0.732, 0.4966], ["O", 0.1489, 0.3579, 0.927], ["Lu", 0.9582, 0.6391, 0.3513], ["Lu", 0.6404, 0.4761, 0.8606], ["Ta", 0.772, 0.5021, 0.5216], ["O", 0.315, 0.1509, 0.0784], ["Lu", 0.0559, 0.3301, 0.4016], ["O", 0.2484, 0.592, 0.9683], ["O", 0.5198, 0.3509, 0.9987], ["Lu", 0.8131, 0.273, 0.7121], ["O", 0.4336, 0.4697, 0.357], ["O", 0.8699, 0.6684, 0.7859], ["O", 0.3554, 0.0275, 0.3958], ["O", 0.9658, 0.1453, 0.7711], ["O", 0.0635, 0.1531, 0.0245], ["Ta", 0.7086, 0.5406, 0.1707], ["Ta", 0.6194, 0.9286, 0.8987], ["O", 0.5343, 0.841, 0.0285], ["O", 0.0696, 0.1993, 0.5406], ["O", 0.9313, 0.0115, 0.1456], ["O", 0.1719, 0.9038, 0.245], ["O", 0.3123, 0.825, 0.8826], ["O", 0.1251, 0.6123, 0.2289], ["Lu", 0.4988, 0.6632, 0.667], ["Ta", 0.3231, 0.4195, 0.4775], ["Lu", 0.4132, 0.6899, 0.0002], ["O", 0.8358, 0.6702, 0.5051], ["O", 0.6108, 0.1171, 0.4264], ["O", 0.5134, 0.8865, 0.2883], ["O", 0.352, 0.7267, 0.1832], ["O", 0.6382, 0.2825, 0.798], ["O", 0.0567, 0.1242, 0.2927], ["O", 0.37, 0.8098, 0.632], ["O", 0.8222, 0.1932, 0.3108], ["O", 0.2213, 0.0539, 0.846], ["O", 0.1156, 0.5591, 0.7482], ["Lu", 0.2856, 0.4654, 0.8211], ["Lu", 0.263, 0.1379, 0.5152], ["Lu", 0.7821, 0.7875, 0.6489], ["Ta", 0.6492, 0.89, 0.1794], ["O", 0.9056, 0.4567, 0.4152], ["O", 0.7597, 0.9458, 0.2946], ["O", 0.2961, 0.4067, 0.1326], ["O", 0.8976, 0.4467, 0.6482], ["O", 0.005, 0.8465, 0.9613], ["O", 0.4689, 0.5686, 0.8484], ["Lu", 0.8808, 0.7272, 0.048], ["Lu", 0.1997, 0.6694, 0.5782], ["O", 0.6693, 0.5588, 0.6688], ["Lu", 0.4723, 0.1965, 0.7369], ["O", 0.5132, 0.0572, 0.8752], ["Ta", 0.454, 0.3895, 0.153], ["Ta", 0.0105, 0.948, 0.2842], ["O", 0.754, 0.8764, 0.0229], ["O", 0.9423, 0.974, 0.447], ["O", 0.8329, 0.1975, 0.0399], ["O", 0.3816, 0.2908, 0.5807]]}, "run_times": ["r²SCAN and HSE06 on the channel in our DFT code, 2 runs (3 to 12 atoms): 24 to 45 s each on 16 vCPUs (AMD EPYC, Intel Xeon).", "melt, quench and vibrations of the glass with PET-MAD, 6 runs (99 atoms): 1,550 to 3,095 s each on 4 vCPUs (AMD EPYC).", "r²SCAN relaxation of the glass in our DFT code, 6 runs (99 atoms): 196 to 558 s each on 16 vCPUs (AMD EPYC, Intel Xeon).", "levels of the glass in our DFT code, once with HSE06 and twice with dielectric-dependent PBE0, 6 runs (99 atoms): 344 to 641 s each on 16 vCPUs (AMD EPYC).", "melt and quench of the film with PET-MAD, 16 runs (128 atoms): 2,063 to 2,522 s each on 4 vCPUs (AMD EPYC).", "relaxation of the sheet on the film with PET-MAD and D3, 16 runs (164 atoms): 469 to 928 s each on 4 vCPUs (AMD EPYC).", "r²SCAN+rVV10 relaxation of the stack in our DFT code, 16 runs (164 atoms): 103 to 261 s each on 16 vCPUs (AMD EPYC)."]}